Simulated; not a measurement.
{"material": "amorphous SiO₂/largely crystalline HfO₂ with an oxide layer of 50% Al and 50% Sn", "family": "dipole layers between amorphous silica and largely crystalline hafnia", "design": {"dopant": "Al", "codopant": "Sn", "share": 50}, "added_cations_1e14_per_cm2": {"Al": 3.63, "Sn": 3.63}, "method": "Learned potentials made this structure. NEP89 quenched the two films, and PET-MAD relaxed them, and then, with every mass set to 25 u, melted the middle of the stack at 5000 K, held it at 3200 K for 4.5 ps, cooled it to 1400 K in 9 ps and then to 100 K, and relaxed it. r²SCAN at 500 eV (PAW, Γ point, dipole correction) then relaxed it for up to 12 steps, towards 0.12 eV/Å. Atoms tagged 0 stayed where the potentials put them, and those tagged 2 moved as one body. The undoped stacks' and crystalline oxides' values were calculated beforehand in the DFT code, with the same PAW files. A threshold shift is the vacuum step of a blank, which is the same stack with a layer of HfO₂, less this stack's.", "check_against_measurements": "This method missed its check: for six elements, differences between mean shifts were 0.32 V off, where 0.25 was allowed and predicting no change gives 0.44. That supports a large change's direction, and not its size. The other quantities are unchecked. Measured with Al alone, in other stacks: +40 mV for each 10¹⁴/cm² (Suarez-Segovia et al., IEEE Electron Device Letters), and +0.12 V for 0.56 nm of its oxide (Zheng et al., IEEE Transactions on Electron Devices, 2022). No measured shift was compared for Sn.", "limits": "There is no silicon channel, gate metal or fixed charge, and the layer was put at the interface by hand. The potentials have no explicit long-range electrostatics. PET-MAD's energies favour large dipoles more than r²SCAN's do, so it probably exaggerates differences between layers. The slab's free faces can set its gap. The melt's height is fixed by an assumed volume for each oxide, which the added thickness mostly repeats.", "note": "This is one small glass. Its step scatters from glass to glass by 0.6 to 1.2 V, depending on the layer, so only the mean of many is a prediction. A state's shares are as the DFT code divides it among the atoms, and another division would give other shares.", "zero_of_the_shifts": "The blank only adds HfO₂ to HfO₂, which should shift nothing, yet its vacuum step lies 0.26 ± 0.05 V from that of the stack with no layer, for an unknown cause. So the zero of these shifts is unsure by about that much, and those from the blank were mostly more negative than the measured ones.", "threshold_shift_of_all_cells_V": {"mean": 0.034, "standard_error": 0.079, "cells": 118, "mean_from_the_stack_with_no_layer": 0.298}, "left_out_of_the_mean_because": "the gap was under 0.2 eV", "r2SCAN": {"vacuum_step_hafnia_less_silica_eV": -1.218, "slab_gap_eV": 0.026, "highest_filled_state_shares": {"Si": 0.0, "O": 0.96, "Hf": 0.03, "Sn": 0.0, "Al": 0.0}, "lowest_empty_state_shares": {"Si": 0.0, "O": 0.69, "Hf": 0.03, "Sn": 0.28, "Al": 0.0}, "threshold_shift_V": -0.175, "largest_force_left_eV_per_angstrom": 0.106, "dopants": {"Al": {"effective_coordination_number": 4.35, "oxygen_bond_angstrom": 1.809, "share_of_its_oxygens_on_Si": 0.17, "share_of_its_oxygens_on_Hf": 0.72}, "Sn": {"effective_coordination_number": 4.76, "oxygen_bond_angstrom": 2.054, "share_of_its_oxygens_on_Si": 0.12, "share_of_its_oxygens_on_Hf": 0.82}}, "Si_O_Si_bridges": 44, "oxygens_on_one_Si": 8, "O_O_bonds": 0}, "structure_from_the_learned_potentials": {"cell_angstrom": [10.5, 10.5, 29.0], "elements": "Si O O O O O O O O O Si Si O Si O O O O O Si O O Si Si Si O O Si O O O O O Si Si Si Si O O O Si O Si O O Si O Si O O O O O O O Si Si O O Si O Si Si O O Si O O O O O Si Hf Hf O Hf Hf O O O Hf O Hf O O O O O O O O O O O Hf Hf O O O O O O O O O O O Hf O O O Hf O Hf Hf O Hf O O Hf O Hf Hf O O Hf O O Hf O O Hf Hf O Hf O O O Hf O Hf O O Hf O Sn O O Sn Al O O Sn Al O Al O O Sn O O O O O Al O", "tags": "0100100000001111101000011001101000111101010101101010101100100110000111101112121222122222222111221122211212211212121112121222111221112121111212211111111111111111111111", "positions_angstrom": [[1.001, 0.464, 6.272], [0.656, 9.065, 9.914], [0.733, 9.462, 5.645], [10.414, 1.648, 5.93], [2.801, 8.326, 11.286], [9.079, 9.995, 8.609], [3.467, 5.588, 7.484], [7.79, 6.24, 5.284], [2.524, 7.428, 5.659], [0.857, 7.606, 7.597], [3.625, 1.691, 6.736], [9.263, 5.832, 5.866], [0.025, 1.829, 13.055], [4.124, 9.248, 11.467], [5.514, 9.579, 17.78], [6.836, 3.87, 11.845], [7.237, 6.509, 11.677], [1.061, 4.887, 7.833], [2.61, 8.536, 14.239], [0.24, 6.236, 8.226], [2.949, 3.075, 7.222], [9.174, 3.035, 7.963], [0.988, 7.881, 5.994], [7.836, 5.058, 11.304], [2.556, 3.786, 11.229], [4.939, 6.402, 5.336], [7.831, 2.153, 5.906], [0.758, 1.223, 11.744], [0.081, 6.271, 9.803], [4.55, 7.909, 7.416], [5.275, 1.896, 10.323], [6.599, 3.22, 7.963], [0.977, 0.293, 7.878], [2.572, 4.368, 8.096], [6.602, 2.316, 11.261], [0.06, 10.371, 9.167], [0.222, 5.931, 11.378], [7.462, 8.918, 10.439], [10.41, 6.859, 5.274], [4.249, 5.158, 14.984], [3.802, 6.824, 6.451], [7.817, 2.283, 10.147], [9.294, 2.764, 6.34], [7.957, 4.818, 9.686], [5.089, 1.95, 6.068], [6.468, 7.729, 10.978], [2.861, 4.07, 9.646], [7.906, 3.385, 8.941], [1.968, 2.263, 11.392], [3.947, 0.714, 7.969], [3.916, 10.431, 12.502], [9.305, 6.053, 7.491], [10.487, 1.035, 10.305], [6.349, 5.993, 7.446], [1.432, 4.907, 11.649], [2.203, 7.763, 15.563], [7.565, 9.588, 8.94], [6.233, 4.165, 5.509], [0.458, 7.426, 12.024], [6.339, 5.727, 5.839], [6.504, 0.295, 8.714], [5.011, 0.659, 9.249], [1.242, 8.726, 11.392], [2.498, 0.951, 5.824], [7.126, 8.416, 7.921], [6.422, 2.822, 6.376], [9.533, 4.225, 5.614], [9.365, 5.164, 11.882], [5.666, 7.114, 9.71], [3.881, 3.957, 12.11], [4.473, 9.86, 10.017], [5.906, 7.376, 8.151], [0.43, 3.032, 17.963], [0.136, 8.449, 18.226], [2.303, 3.602, 14.311], [8.771, 7.091, 23.297], [7.203, 8.804, 16.935], [1.768, 8.346, 21.713], [4.968, 7.092, 18.559], [1.771, 0.371, 21.908], [3.52, 9.758, 22.197], [5.27, 8.346, 21.715], [6.306, 7.477, 19.918], [0.024, 5.942, 23.721], [3.52, 3.135, 23.668], [8.771, 5.619, 21.911], [0.02, 8.381, 23.67], [5.269, 3.095, 21.712], [7.016, 3.134, 23.667], [7.02, 8.384, 23.672], [3.522, 0.695, 23.721], [6.532, 7.353, 15.891], [3.965, 1.533, 19.597], [10.298, 7.018, 19.685], [3.521, 4.506, 22.196], [0.02, 9.756, 22.199], [4.743, 10.432, 15.125], [3.39, 4.734, 20.116], [0.021, 3.133, 23.666], [7.02, 0.694, 23.726], [1.771, 3.096, 21.712], [0.266, 4.018, 15.809], [10.481, 4.572, 20.017], [3.521, 5.944, 23.724], [2.1, 7.45, 18.766], [8.77, 8.346, 21.715], [5.272, 0.37, 21.907], [0.826, 2.26, 14.84], [2.953, 0.062, 17.645], [5.269, 5.62, 21.908], [9.187, 9.414, 17.089], [7.02, 9.756, 22.201], [10.222, 1.536, 16.451], [1.772, 7.091, 23.295], [4.512, 3.376, 19.13], [8.988, 3.723, 18.136], [7.273, 2.981, 17.409], [8.77, 0.37, 21.912], [7.576, 10.208, 15.333], [5.271, 1.841, 23.295], [9.682, 6.466, 17.269], [8.77, 1.842, 23.296], [5.27, 7.091, 23.297], [7.019, 5.945, 23.721], [6.713, 4.854, 17.2], [3.56, 8.676, 18.166], [6.754, 9.681, 20.108], [0.021, 0.694, 23.722], [1.772, 1.843, 23.295], [1.317, 1.943, 19.213], [0.764, 9.865, 19.404], [1.612, 5.8, 19.698], [7.019, 4.507, 22.196], [2.198, 2.649, 16.673], [0.022, 4.507, 22.196], [3.467, 9.604, 19.986], [7.115, 5.649, 20.074], [1.468, 4.808, 17.957], [8.911, 5.705, 19.0], [1.773, 5.621, 21.905], [2.42, 4.673, 16.105], [3.516, 8.385, 23.667], [8.77, 3.096, 21.713], [5.232, 6.013, 16.586], [1.362, 8.641, 16.616], [3.689, 1.333, 16.258], [4.011, 4.522, 17.486], [7.749, 7.647, 18.57], [5.891, 0.667, 19.055], [2.276, 0.476, 19.389], [3.572, 7.382, 16.414], [1.127, 10.161, 12.188], [6.36, 1.115, 14.47], [3.297, 10.1, 14.055], [5.194, 2.03, 17.372], [4.002, 3.815, 13.829], [2.276, 0.826, 14.805], [4.814, 2.454, 14.618], [9.749, 5.839, 15.326], [6.426, 2.737, 19.336], [6.733, 1.32, 12.522], [5.372, 8.332, 11.98], [1.451, 6.341, 15.298], [7.644, 0.916, 17.882], [8.735, 0.578, 16.481], [7.668, 2.229, 15.566]]}, "structure_after_r2SCAN": {"cell_angstrom": [10.5, 10.5, 29.0], "elements": "Si O O O O O O O O O Si Si O Si O O O O O Si O O Si Si Si O O Si O O O O O Si Si Si Si O O O Si O Si O O Si O Si O O O O O O O Si Si O O Si O Si Si O O Si O O O O O Si Hf Hf O Hf Hf O O O Hf O Hf O O O O O O O O O O O Hf Hf O O O O O O O O O O O Hf O O O Hf O Hf Hf O Hf O O Hf O Hf Hf O O Hf O O Hf O O Hf Hf O Hf O O O Hf O Hf O O Hf O Sn O O Sn Al O O Sn Al O Al O O Sn O O O O O Al O", "tags": "0100100000001111101000011001101000111101010101101010101100100110000111101112121222122222222111221122211212211212121112121222111221112121111212211111111111111111111111", "positions_angstrom": [[1.001, 0.464, 6.272], [0.68, 9.112, 9.937], [0.733, 9.462, 5.645], [10.414, 1.648, 5.93], [2.795, 8.41, 11.382], [9.079, 9.995, 8.609], [3.467, 5.588, 7.484], [7.79, 6.24, 5.284], [2.524, 7.428, 5.659], [0.857, 7.606, 7.597], [3.625, 1.691, 6.736], [9.263, 5.832, 5.866], [-0.273, 1.896, 12.85], [4.127, 9.333, 11.54], [4.763, 9.818, 17.776], [6.767, 3.953, 11.808], [7.202, 6.56, 11.677], [1.061, 4.887, 7.833], [2.085, 8.679, 14.179], [0.24, 6.236, 8.226], [2.949, 3.075, 7.222], [9.174, 3.035, 7.963], [0.988, 7.881, 5.994], [7.793, 5.112, 11.279], [2.465, 3.858, 11.208], [4.939, 6.402, 5.336], [7.831, 2.153, 5.906], [0.653, 1.303, 11.667], [0.013, 6.333, 9.795], [4.55, 7.909, 7.416], [5.214, 1.995, 10.239], [6.599, 3.22, 7.963], [0.977, 0.293, 7.878], [2.572, 4.368, 8.096], [6.5, 2.409, 11.221], [0.056, 10.372, 9.139], [0.155, 6.017, 11.364], [7.451, 8.952, 10.449], [10.41, 6.859, 5.274], [3.719, 5.319, 15.053], [3.802, 6.824, 6.451], [7.771, 2.311, 10.174], [9.294, 2.764, 6.34], [7.982, 4.83, 9.683], [5.089, 1.95, 6.068], [6.437, 7.786, 10.982], [2.842, 4.079, 9.649], [7.906, 3.385, 8.941], [1.878, 2.341, 11.423], [3.947, 0.714, 7.969], [3.884, 10.482, 12.629], [9.305, 6.053, 7.491], [10.45, 1.072, 10.23], [6.349, 5.993, 7.446], [1.351, 4.984, 11.602], [1.566, 7.945, 15.483], [7.565, 9.588, 8.94], [6.233, 4.165, 5.509], [0.406, 7.504, 12.024], [6.339, 5.727, 5.839], [6.504, 0.295, 8.714], [5.01, 0.693, 9.234], [1.23, 8.796, 11.422], [2.498, 0.951, 5.824], [7.126, 8.416, 7.921], [6.422, 2.822, 6.376], [9.533, 4.225, 5.614], [9.309, 5.254, 11.929], [5.64, 7.162, 9.718], [3.728, 4.074, 12.166], [4.46, 9.955, 10.1], [5.906, 7.376, 8.151], [-0.308, 3.153, 17.751], [-0.585, 8.721, 18.077], [1.806, 3.792, 14.256], [7.951, 7.394, 23.23], [6.467, 9.098, 16.884], [0.947, 8.648, 21.646], [4.219, 7.326, 18.614], [0.95, 0.674, 21.84], [2.7, 10.061, 22.13], [4.45, 8.649, 21.648], [5.599, 7.724, 19.92], [-0.797, 6.244, 23.654], [2.7, 3.438, 23.601], [7.95, 5.922, 21.844], [-0.8, 8.684, 23.602], [4.448, 3.398, 21.644], [6.196, 3.436, 23.6], [6.199, 8.687, 23.605], [2.701, 0.998, 23.654], [5.788, 7.613, 15.884], [3.145, 1.793, 19.524], [9.435, 7.232, 19.374], [2.7, 4.809, 22.129], [-0.8, 10.059, 22.132], [4.128, 10.565, 15.172], [2.562, 4.955, 20.048], [-0.799, 3.436, 23.599], [6.199, 0.997, 23.659], [0.95, 3.399, 21.644], [-0.399, 4.184, 15.577], [9.615, 4.885, 19.953], [2.701, 6.247, 23.657], [1.32, 7.671, 18.7], [7.949, 8.649, 21.648], [4.452, 0.673, 21.84], [0.314, 2.409, 14.666], [2.203, 0.226, 17.557], [4.449, 5.923, 21.841], [8.461, 9.677, 17.032], [6.2, 10.059, 22.134], [9.584, 1.708, 16.244], [0.952, 7.394, 23.228], [3.808, 3.596, 19.203], [8.283, 3.866, 17.964], [6.508, 3.144, 17.307], [7.949, 0.672, 21.845], [6.924, 10.35, 15.208], [4.451, 2.144, 23.228], [8.897, 6.684, 17.037], [7.95, 2.145, 23.229], [4.449, 7.394, 23.23], [6.198, 6.248, 23.654], [6.114, 5.123, 17.309], [2.841, 8.875, 18.207], [6.025, 9.92, 20.055], [-0.799, 0.997, 23.655], [0.951, 2.146, 23.228], [0.51, 2.156, 19.11], [0.032, 10.126, 19.262], [0.786, 5.978, 19.571], [6.198, 4.81, 22.129], [1.537, 2.824, 16.565], [-0.799, 4.81, 22.129], [2.671, 9.864, 19.95], [6.337, 5.845, 20.019], [0.685, 4.983, 17.813], [8.021, 5.837, 18.809], [0.953, 5.924, 21.838], [1.864, 4.828, 16.087], [2.696, 8.688, 23.6], [7.949, 3.398, 21.646], [4.598, 6.257, 16.66], [0.546, 8.775, 16.392], [3.065, 1.467, 16.218], [3.344, 4.734, 17.529], [6.948, 7.827, 18.473], [5.193, 0.904, 19.011], [1.535, 0.728, 19.28], [2.84, 7.53, 16.438], [1.141, 10.28, 12.189], [5.702, 1.193, 14.316], [2.774, 10.239, 13.94], [4.474, 2.276, 17.372], [3.538, 3.994, 13.868], [1.751, 0.994, 14.669], [4.254, 2.58, 14.623], [9.322, 6.002, 15.252], [5.752, 2.903, 19.329], [6.477, 1.449, 12.515], [5.371, 8.405, 12.014], [0.852, 6.482, 15.155], [6.915, 1.097, 17.755], [8.028, 0.825, 16.311], [6.98, 2.362, 15.507]]}, "run_times": ["melt and quench of 2 cells with the learned potential PET-MAD, 64 runs (166 atoms): 2,218 to 4,771 s each on 4 vCPUs (AMD EPYC, Intel Xeon).", "r²SCAN relaxation, 128 runs (166 atoms): 93 to 1,556 s each on 16 vCPUs (AMD EPYC, Intel Xeon).", "HSE06 single point, 4 runs (166 atoms): 420 to 564 s each on 16 vCPUs (AMD EPYC)."]}